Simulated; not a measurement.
{"formula": "Sr2OTe", "space_group": "Cmcm", "property": "band gap under pressure", "method": {"name": "r²SCAN+rVV10, from cells of slightly less and more volume with the shape and atoms relaxed, at 0 K", "program": "dft", "known_error": "In our tests of r²SCAN on nine mostly stiff crystals without moments, the gap's dE/d ln V was on average 1.0 eV from the measured one and its dE/dP 7 meV per GPa, though a soft crystal's error per GPa can be many times that."}, "notes": ["The slopes leave out spin–orbit coupling, which can change them.", "The remaining notes are on the crystal's structure and ground state.", "The gap in r²SCAN+rVV10 is typically 20 to 30% too narrow, by our tests."], "caution": "The crystal's structure or ground state is in some doubt; see the notes after the results.", "structure": {"cell": {"a": 4.262, "b": 14.696, "c": 7.168}, "sites": [["Sr", "4a", 0, 0, 0], ["Sr", "4c", 0, 0.313, 0.25], ["O", "4c", 0, 0.892, 0.25], ["Te", "4c", 0, 0.63, 0.25]], "relaxed_in": "r²SCAN+rVV10", "starting_structure": "a calculated one from the Open Quantum Materials Database"}, "values": {"gap_slope_with_pressure_meV_per_GPa": 48.5, "gap_slope_with_log_volume_eV": -2.16, "least_direct_gap_slope_with_log_volume_eV": -2.16, "hydrostatic_bulk_modulus_GPa": 44.6}, "ground_state": {"method": "r²SCAN+rVV10", "program": "dft", "energy_above_hull_meV_per_atom": 97, "band_gap_eV": 2.01, "band_gap_with_spin_orbit_eV": 1.93, "magnetic_order": "none"}, "notes_on_the_results": {"notes": ["With 2% less and more volume (steps of 0.02 in ln V), and the shape and atoms relaxed, the pressure changes by +0.93 and −0.85 GPa, which is a bulk modulus of 44.6 GPa. Each 1% of volume changes a by 0.23%, b by 0.33% and c by 0.44%.", "The r²SCAN+rVV10 gap changes by +40 meV when squeezed and by −47 meV when stretched, so dE/d ln V is −2.16 eV and dE/dP is 48.5 meV per GPa.", "The gap stays direct, so the least direct gap has nearly the same slope.", "The remaining notes are on the crystal's structure and ground state.", "Another structure of this formula, one built by analogy with a form of Ba₂OTe, in space group P4/nmm, lies 96 meV per atom below the crystal."]}, "run_times": {"this_property": ["r²SCAN+rVV10 relaxation in a fixed cell, 6 runs (8 atoms, 162 k-points): from 6 s (1 step) to 12 s (4 steps) on 16 vCPUs (Intel Xeon), summing to 57 s.", "r²SCAN+rVV10 single point with band energies, 3 runs (8 atoms, 48 k-points, bands at 26 k-points): 14 to 20 s each on 4 vCPUs (Intel Xeon), summing to 54 s.", "Together these used 19 vCPU-minutes."]}}